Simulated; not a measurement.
{"step": "Ru(C6H6)(chd)* → Ru(cyclo[CCHCHCHCHCH])(chd)* + H*", "covered_by": "H*, 16 in the cell, or 10.1 a nm²", "abbreviations": {"chd": "1,3-cyclohexadiene, C6H8", "C6H6": "benzene, C6H6"}, "face": "Ru(0001)", "about": "Part of a network of reactions for the thermal atomic layer deposition of Ru on itself. The slab was cut from the crystal at rev-vdW-DF2's lattice (a = 2.711, c = 4.276 Å), and is 6.4 Å thick, with its lowest 50% of atoms held. In rev-vdW-DF2's tests of this slab with Cl, CO and an adatom, a finer k-mesh than the energies' moved an energy of adsorption by up to 0.01 eV (0.5%), a wider cell (where the site was the same) by 0.01 eV (0.6%), and more held layers by 0.07 eV (3.3%), where the percentages are of those energies' mean size.", "method": "Plane-wave PAW DFT in our DFT code. rev-vdW-DF2 made the structures and vibrations, from starts that learned potentials proposed, and r²SCAN+rVV10, optB88-vdW and RPBE are single points on those structures. optB88-vdW is close kin to rev-vdW-DF2, so their agreement shows little. RPBE has no dispersion, so it binds large fragments too weakly, to the slab and to each other. A star marks what is adsorbed. Energies are electronic, with no zero-point energy unless they say so. PET-MAD ran with D3 dispersion. The slab is Ru100, with its lowest 50 atoms held, in a cell of 1.59 nm² by 27.5 Å, with a dipole correction. Its k-mesh is 2×2 shifted for structures and 3×3 shifted for energies, which are extrapolated from a Gaussian smearing of 0.2 eV. Each energy had a search for lower electronic states. rev-vdW-DF2's also tested for a magnet, and the other methods have spin only where it found one. In a bond or a structure the slab's atoms are marked (s) and the layer's (l), and z is from the slab's highest atom under the layer alone. Atoms count as bonded within 1.22 times the sum of their covalent radii plus 0.1 Å, and hollows of different stacking aren't told apart. Wavenumbers are with the slab held still, so by the reduced mass the stretch of a bond to one of its atoms is too low, by up to about half where that atom is much the lighter. The layer is held still too, so the stretch of a heavy atom's bond to one of its light atoms can be several times too low. The layer's copies are spectators, and whatever the equation names is added to them. Every structure has that same count, which stay whole on the slab but are arranged anew, and its energy is taken against the layer alone, as its own search arranged it, which needn't be the lowest way. What is added can squeeze the spectators into the rest of a small cell, which can cost more than on a wide face at this coverage. Only a metal atom that is added, bare or in a complex, may bond to spectators, and not if one of its ligands is their like. Any other bond to one counts as another species, and so as another step. Whether such a layer would form, or last at a process's temperature, isn't tested here. Each reactant and product is at its lowest found, in a cell of its own with the whole layer. But Ru(C6H6)(chd)* was sought by landing the free molecule, so a lower form may lie behind a barrier. A path may pass through such a form, and the values still count from the given one.", "the_layer_alone_in_rev-vdW-DF2": {"copies_by_their_bonds": {"H to 3 Ru": 16}}, "search": "The learned potential PET-MAD began 18 scans and 40 guesses with the bonds half made, tried tops in 64 further arrangements of the spectators, and refined the lowest. DFT tried 3 of its lowest paths, and a lower one may exist. Moves between sites, of the spectators too, are taken to be faster than the step.", "known_errors": ["Against 15 barriers of small molecules on Ru, Rh, Ir and NiAl, derived from measurements (three are those of functionals that match molecular beams, one of them RPBE), the mean absolute error was 0.41 eV (46% of the mean size) in rev-vdW-DF2, 0.50 (55%) in r²SCAN+rVV10, 0.35 (39%) in optB88-vdW and 0.16 (18%) in RPBE. On average rev-vdW-DF2 put the 7 from the gas 0.56 eV (77%) too low, the 5 splittings on the surface 0.29 eV (31%) too low and the 3 recombinations 0.28 eV (22%) too high. In rev-vdW-DF2, 29 differences between them of over 0.2 eV (0.87 on average) were 58% off, and 86% had the right sign. So rev-vdW-DF2 missed our pass mark (0.2 eV and 25%, with differences under 50% off and 85% right in sign). RPBE met it. Trends between faces are barely tested. No measured case had a halogen, a precursor or a large ligand, or was on Mo or a silicide.", "In all 26 whole reactions that were checked against tabulated enthalpies (of metal halides, carbonyls and RuO₄), all four methods put the way from the gaseous precursor to the film too far uphill, by a mean 1.6 to 1.9 eV a molecule (47% to 57% of the mean size). Their spread doesn't show this error, and how it's shared among the steps is unknown.", "That check is of clean faces. Among spectators only two values were checked, water's binding among O on Ru and CO's barrier to burning among O on Rh (with 0.44 of a layer, against the measured 0.5), and the mean absolute error was 0.18 eV (20% of the mean size) in rev-vdW-DF2, 0.33 (37%) in r²SCAN+rVV10, 0.18 (21%) in optB88-vdW and 0.27 (30%) in RPBE. These are too few for a pass.", "A lower arrangement may exist. A fragment that is no step's reactant has seldom had such a start.", "Of 161 random states and tops on covered faces, a search twice as long from another seed found one lower by over 0.1 eV for 29 (18%), by 1.12 eV at most, and only a higher one for 25. It found one for 1 of the 2 that had none.", "In 14 random cases with no spin in the narrower cells, VASP's r²SCAN+rVV10 gave the saddles' heights over their two ends within 0.008 eV of this program's on average (1.0% of their mean size), and 0.04 eV at worst."], "outcome": "The top is a saddle that was converged on DFT's forces, with a negative curvature along its mode. DFT relaxations from its two sides gave the structures before and after it. Those could stop at 0.05 eV/Å, so either may be a shelf and no true minimum.", "top_above_the_reactants_eV": {"covered": {"rev-vdW-DF2": 0.72, "r²SCAN+rVV10": 0.81, "optB88-vdW": 0.7, "RPBE": 0.45, "range": "0.36 eV, 54% of their mean size (0.11 eV without RPBE)"}, "clean": {"rev-vdW-DF2": 0.69, "r²SCAN+rVV10": 0.74, "optB88-vdW": 0.68, "RPBE": 0.53}}, "top_above_the_free_molecule_eV": {"covered": {"rev-vdW-DF2": -0.73, "r²SCAN+rVV10": -1.02, "optB88-vdW": -0.65, "RPBE": 1.02, "range": "2.04 eV, 239% of their mean size (0.37 eV without RPBE)", "signs": "differ, but only by RPBE's"}, "clean": {"rev-vdW-DF2": -1.06, "r²SCAN+rVV10": -1.41, "optB88-vdW": -0.97, "RPBE": 0.73}}, "rise_of_the_top_from_the_clean_face_eV": {"rev-vdW-DF2": 0.34, "r²SCAN+rVV10": 0.39, "optB88-vdW": 0.32, "RPBE": 0.29, "range": "0.10 eV, 30% of their mean size (0.07 eV without RPBE)", "signs": "agree"}, "rates": {"about": "By transition-state theory, at kT/h over the highest in free energy of the top and the two sides, with no tunnelling, diffusion or count of equivalent paths. Where two fragments meet, a constant is per site, and is to be multiplied by both coverages. The adsorbate's atoms vibrate harmonically on a rigid slab, with imaginary modes and those under 50 cm⁻¹ raised to that, which understates the entropy of what is loosely bound. They leave out the layer's own vibrations and the entropy of its arrangements. The products apart have no energy here, so no rise to them is counted.", "°C": [200, 300, 400], "forward": {"rev-vdW-DF2_zero_point_change_to_the_top_eV": -0.13, "rev-vdW-DF2_prefactor_over_the_top_at_300_°C_per_s": "8.0e+12", "log10_rate_constant_per_s": {"rev-vdW-DF2": [6.5, 7.7, 8.5], "r²SCAN+rVV10": [5.6, 6.9, 7.8], "optB88-vdW": [6.7, 7.8, 8.6], "RPBE": [9.4, 10.0, 10.5], "range": [3.8, 3.1, 2.7], "range_without_RPBE": [1.1, 0.9, 0.8]}}, "from_the_gas": {"about": "Of an ideal gas that is trapped at every collision, and then either leaves or takes this step, on 15 sites a nm². It assumes a free way to where the path begins, which may be a ready hole in the layer, so the real chance may be orders of magnitude lower.", "collisions_per_site_and_s_at_10_Pa": [5000.0, 4600.0, 4200.0], "log10_chance_per_collision_if_the_way_in_is_free": {"rev-vdW-DF2": [0.0, 0.0, 0.0], "r²SCAN+rVV10": [0.0, 0.0, 0.0], "optB88-vdW": [0.0, 0.0, 0.0], "RPBE": [-14.5, -12.7, -11.4], "range": [14.5, 12.7, 11.4], "range_without_RPBE": [0.0, 0.0, 0.0]}}}, "in_rev-vdW-DF2": {"apart": {"Ru(C6H6)(chd)*": "C to 1 Ru (×6)", "H*": "H to 3 Ru"}, "along_the_path": {"before": {"eV_against_the_top_on_the_structures_mesh": -0.58, "parting_C26–H27_Å": 1.09, "bonded": "C to 1 Ru (×3)"}, "top": {"eV_against_the_top_on_the_structures_mesh": 0.0, "parting_C26–H27_Å": 1.56, "bonded": "C to 1 Ru (×2); C to 3 Ru; H to 1 Ru"}, "after": {"eV_against_the_top_on_the_structures_mesh": -0.67, "parting_C26–H27_Å": 2.91, "bonded": "C to 1 Ru (×2); C to 3 Ru; H to 3 Ru"}}, "at_the_top": {"bonds_to_the_slab_Å": {"C16–Ru(s)": [2.35], "C24–Ru(s)": [2.35], "C26–Ru(s)": [2.09, 2.48, 2.5], "H27–Ru(s)": [1.68]}, "own_bonds_Å": {"Ru1–C2": 2.15, "Ru1–C4": 2.16, "C2–C4": 1.43, "Ru1–C6": 2.17, "C4–C6": 1.44, "C6–C8": 1.52, "C8–C11": 1.54, "Ru1–C14": 2.17, "C2–C14": 1.44, "C11–C14": 1.52, "Ru1–C16": 2.25, "Ru1–C18": 2.19, "C16–C18": 1.44, "Ru1–C20": 2.25, "C18–C20": 1.42, "Ru1–C22": 2.2, "C20–C22": 1.42, "Ru1–C24": 2.25, "C22–C24": 1.44, "Ru1–C26": 2.32, "C16–C26": 1.48, "C24–C26": 1.48}, "bader_charge_e": -0.1, "bader_charges_e": {"Ru1": 0.64, "C2": -0.11, "C4": -0.11, "C6": -0.1, "C8": 0.06, "C11": 0.06, "C14": -0.1, "C16": -0.19, "C18": -0.07, "C20": -0.06, "C22": -0.07, "C24": -0.19, "C26": -0.25}, "work_function_eV": {"the_layer_alone": 5.28, "with_it": 4.34}, "wavenumbers_cm-1": "820i 24 35 41 55 64 106 111 141 157 188 258 303 346 353 363 386 424 427 432 464 516 548 562 583 607 615 754 764 787 815 817 832 840 865 883 887 892 903 923 954 978 985 998 999 1008 1056 1097 1110 1114 1125 1163 1168 1222 1239 1287 1299 1312 1347 1348 1385 1411 1417 1435 1437 1440 1452 1758 2897 2911 2955 2974 3021 3022 3025 3026 3060 3073 3083 3086 3110", "to_the_nearest_spectators_Å": ["H17–H(l) 2.26", "H25–H(l) 2.27", "H27–H(l) 3.04"], "structure_Å": "Ru1 0.00 0.00 4.05; C2 0.69 1.76 5.08; H3 1.25 2.53 4.53; C4 -0.73 1.74 5.09; H5 -1.32 2.49 4.55; C6 -1.30 0.57 5.69; H7 -2.37 0.42 5.54; C8 -0.75 0.04 7.00; H9 -1.15 0.64 7.84; H10 -1.12 -0.99 7.15; C11 0.79 0.07 6.99; H12 1.18 0.68 7.82; H13 1.20 -0.95 7.15; C14 1.30 0.61 5.67; H15 2.38 0.49 5.51; C16 -1.25 -0.48 2.24; H17 -2.17 0.10 2.18; C18 -1.22 -1.59 3.15; H19 -2.17 -1.98 3.53; C20 0.00 -2.20 3.55; H21 0.00 -3.05 4.22; C22 1.23 -1.59 3.16; H23 2.17 -1.97 3.54; C24 1.25 -0.48 2.24; H25 2.17 0.11 2.19; C26 0.00 0.11 1.73; H27 -0.01 1.67 1.71; Ru(s) -1.33 -1.00 -0.05; Ru(s) 1.37 -1.00 -0.04; Ru(s) 0.01 1.37 0.06; H(l) -4.06 0.55 1.02; H(l) 4.07 0.55 1.01; H(l) -2.70 2.91 1.04"}}, "notes": ["In RPBE the reactant lies above the free molecule at this structure, so barriers and rates from that state mean little there."], "doubts": ["The barrier to getting through the layer from the gas has no estimate here, and may be what limits this step."], "run_times": ["a search for a fragment's layers with the learned potential PET-MAD (138 atoms): 2,236 s on 16 vCPUs (AMD EPYC).", "anneals by molecular dynamics, and relaxations with a learned potential, and not DFT (116 atoms): 110 s on one shared H100.", "relaxations with a learned potential, and not DFT (116 atoms): 1 s on one shared H100.", "rev-vdW-DF2 relaxation of a slab in our DFT code, 5 runs (116 atoms): 65 to 98 s each on 16 vCPUs (AMD EPYC).", "rev-vdW-DF2 single point on a slab in our DFT code, with a search for lower electronic states, 4 runs (116 to 143 atoms): 39 to 1,279 s each on 16 vCPUs (AMD EPYC).", "a search for a fragment's poses with the learned potential PET-MAD (127 atoms): 364 s on 16 vCPUs (AMD EPYC).", "a search for a step's saddles with the learned potential PET-MAD, 2 runs (127 to 143 atoms): 897 to 1,814 s each on 16 vCPUs (AMD EPYC).", "a search for a fragment's poses among spectators with the learned potential PET-MAD (143 atoms): 292 s on 16 vCPUs (AMD EPYC).", "rev-vdW-DF2 search for a saddle and its ends in our DFT code, with the learned potential PET-MAD choosing the steps (143 atoms): 2,859 s on 16 vCPUs (AMD EPYC).", "r²SCAN+rVV10 single point on a slab in our DFT code, with a search for lower electronic states, 2 runs (116 to 143 atoms): 326 to 561 s each on 16 vCPUs (AMD EPYC).", "optB88-vdW single point on a slab in our DFT code, with a search for lower electronic states, 2 runs (116 to 143 atoms): 128 to 145 s each on 16 vCPUs (AMD EPYC).", "RPBE single point on a slab in our DFT code, with a search for lower electronic states, 2 runs (116 to 143 atoms): 71 to 176 s each on 16 vCPUs (AMD EPYC).", "rev-vdW-DF2 force constants of an adsorbate by finite differences in our DFT code, 5 runs (143 atoms): 1,342 to 1,846 s each on 16 vCPUs (AMD EPYC)."]}